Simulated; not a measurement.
{"formula": "CaZn7O8", "space_group": "P3m1", "property": "spin–orbit splittings at the band edges", "method": {"name": "r²SCAN with spin–orbit coupling", "program": "dft", "known_error": "In our tests on 11 semiconductors with no atom heavier than tellurium, r²SCAN's split-off energies were typically 5% under the measured ones (in Carrier and Wei, arXiv:cond-mat/0403409), while its gaps are usually too narrow, and its spin splittings have had only one test against measurement (Sakano et al., arXiv:1205.3005)."}, "notes": ["The bands, and so the gap, were made self-consistent with spin–orbit coupling, with no atom moved.", "The remaining notes are on the crystal's structure and ground state.", "The gap of an oxide of Zn, Cd, In or tetravalent Sn in r²SCAN is often half the real one."], "structure": {"cell": {"a": 6.602, "c": 5.25}, "sites": [["Ca", "1a", 0, 0, 0], ["Zn", "1b", "1/3", "2/3", 0.4976], ["Zn", "3d", 0.5001, 0.4999, 0.9967], ["Zn", "3d", 0.8285, 0.1715, 0.5012], ["O", "1a", 0, 0, 0.4307], ["O", "1b", "1/3", "2/3", 0.8796], ["O", "3d", 0.4987, 0.5013, 0.3764], ["O", "3d", 0.8196, 0.1804, 0.873]], "relaxed_in": "r²SCAN", "starting_structure": "a calculated one, made by putting other elements into a structure from the Materials Project or the Crystallography Open Database and relaxing it with the learned potential PET-OMat"}, "values": {"r²SCAN_gap_without_the_coupling_eV": 1.55, "r²SCAN_gap_with_the_coupling_eV": 1.53, "valence_top_at": "Γ", "conduction_bottom_at": "Γ", "valence_spin_splitting_meV": 0, "valence_spin_splitting_coefficient_α_eV_Å": "under 0.05", "conduction_spin_splitting_meV": 0, "conduction_spin_splitting_coefficient_α_eV_Å": "under 0.05"}, "ground_state": {"method": "r²SCAN", "program": "dft", "energy_above_hull_meV_per_atom": 39, "magnetic_order": "none"}, "notes_on_the_results": {"notes": ["Without the coupling, the valence edge at Γ has three levels within 34 meV. With it, the second pair of levels there lies 35 meV lower than the first, and the third 58 meV lower. The closest fit to one threefold level has a split-off energy of 39 meV, with the reverse of the coupling's sign in p orbitals. That doesn't count as a value, since unrelated levels can fit so small an energy by chance.", "Without the coupling, the conduction edge isn't a threefold level that lies clear of the other bands, so it gets no split-off energy.", "Spins at the valence edge: the band's two branches lie within 1 meV of each other. Near Γ they have no splitting that is linear in k, or one with a coefficient under 0.05 eV Å.", "Spins at the conduction edge: the band's two branches lie within 1 meV of each other. Near Γ they have no splitting that is linear in k, or one with a coefficient under 0.05 eV Å."]}, "run_times": {"this_property": ["r²SCAN+SOC single point with band energies (16 atoms, 60 k-points, with a search for the band edges): 2.0 min on 16 vCPUs (Intel Xeon)."]}}